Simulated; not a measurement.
{"title": "On α-AlF₃(01-12) with one added AlF₃ unit, one Al atom takes 1 CO", "sort": "ligand addition", "process": "A model of a step in thermal atomic layer etching. Materials and reagents are varied systematically, so this pair needn't be a known or workable etch.", "surface": "α-AlF₃(01-12) with one added AlF₃ unit. The reacting atom is the added Al. It starts with 5 F as neighbours, of which 1 F is terminal.", "notation": "Each energy is that of its equation's right side less the left, so it's negative where energy is released. What isn't in square brackets is a gas.", "series": [{"series": "On fluorides and fluorinated surfaces, a metal atom takes 1 CO", "what_changes": "the surface", "here": "α-AlF₃(01-12) with one added AlF₃ unit"}, {"series": "On surfaces of AlF₃, a metal atom takes 1 CO", "what_changes": "the face or the site", "here": "α-AlF₃(01-12) with one added AlF₃ unit"}, {"series": "On α-AlF₃(01-12) with one added AlF₃ unit, one Al atom takes 1 of a neutral base", "what_changes": "the ligand", "here": "CO"}, {"series": "On α-AlF₃(01-12) with one added AlF₃ unit, one Al atom takes one CO after another", "what_changes": "their number", "here": 1}], "method": {"slab": "The slab was cut from the crystal, at r²SCAN+rVV10's lattice, as a stoichiometric and nonpolar one whose ending the learned potential PET-MAD chose. Both its sides were relaxed in r²SCAN+rVV10 before its lowest atoms were held. One formula unit was then put on top, in the lowest place that the potential found, as a model of a rough surface. For this record DFT relaxed all but the 56 held atoms of the slab's 196 (Al₄₉F₁₄₇), in a periodic cell of 13.87 by 13.87 Å at 88° (1.92 nm²) that is 32.5 Å high.", "dft": "Plane-wave PAW DFT in our DFT code, with a cutoff of 570 eV (around which the plane waves fade out), the Γ point alone, Gaussian smearing of 0.02 eV and a dipole correction. Each gas is one molecule in a box, at the same cutoff. Structures were converged on r²SCAN+rVV10's own forces, to 0.03 eV/Å unless a doubt says otherwise, by our optimiser, in which a learned potential only chooses the next point. Each energy is then a single point with a search for lower electronic states, magnetic ones included. The values in HSE06-D3(BJ), rev-vdW-DF2, RPBE and ωB97M-V are such single points on r²SCAN+rVV10's structures, and not those methods' own minima or saddles. RPBE has no dispersion term, so can put a state that dispersion binds, as it does a large adsorbed molecule, far too high.", "search": "Each changed surface was searched with the potential PET-MAD-S 1.6, learned from r²SCAN without spin, with D3(BJ) added, in 144 to 480 relaxations from random starts, short hot dynamics, ligands placed anew and hops of anions. Only forms in which every ligand is whole and bonded to the reacting atom, and no other metal atom has moved by over 1.6 Å, were counted. Those counts include a deeper search, from new starts and with more moves of anions, for the surface without its Al atom and 3 F. The vacancy was also searched without the limit on moves, which gained 0.1 eV at most. More starts were then made from these states' forms and their relatives' (with other ligands, or more or fewer, on this slab or a like one), and most were first relaxed and ranked with a second learned potential. Such a start led DFT to the given form of [the surface with 1 CO on its Al atom]. This record's counts and times leave out that ranking, and the starts that weren't kept. Molecules' shapes and spins were searched with the learned potential OrbMol-v2. DFT relaxed the lowest one or few of each, and its own lowest is given. A lower form may exist.", "crystal": "The bulk crystal is AlF₃ in the space group R-3c, relaxed in r²SCAN+rVV10, with a 5×5×5 mesh of k-points."}, "known_errors": ["This sort of step hasn't been checked against measurements on surfaces.", "A search with twice the effort and another seed led DFT to a form of one of the changed surfaces over 0.1 eV lower in 11 of 46 repeated cases (by up to 1.33 eV). Those repeats were made without any deeper search. On halides, slabs with 1.5 to 2.1 times the atoms changed 12 cases' energies by 0.076 eV on average (2.1% of their mean size), and by at most 0.22. VASP, on the same structures and where it found the same total moments, changed 26 cases' energies by 0.035 eV on average (1.3% of their mean size), and by at most 0.18. A finer k-mesh changed 24 cases' energies by 0.007 eV on average (0.2% of their mean size), and by at most 0.08.", "With two or more ligands on the atom, one search alone can miss a far lower form. ", "Molecules and crystals passed our check of the changes between like cases, against measured or tabulated enthalpies, which include the vibrations that these energies lack. r²SCAN+rVV10's mean errors, with their shares of the enthalpies' mean size, were 0.17 eV (5%) for 19 sublimations of halides, 0.10 eV (9%) for 13 gaseous dimers and adducts, 0.31 eV (33%) for 9 gas reactions that each exchange two to four F for Cl (half of it from InF₃ alone) and 0.33 eV (35%) for 4 reactions that form gaseous acetylacetonates. In the first two groups its values mostly lie above the enthalpies. On r²SCAN+rVV10's structures the four shares were 4, 8, 50 and 52% in HSE06-D3(BJ); 11, 10, 39 and 46% in rev-vdW-DF2; 43, 42, 41 and 53% in RPBE; 4, 5, 35 and 24% in ωB97M-V.", "Energies are electronic ones, extrapolated to no smearing, with no zero-point, thermal or entropy terms and no spin–orbit coupling. They hold for this slab and coverage, and the slab's size wasn't varied for this case.", "These are differences between minima. No barrier was calculated, nor any decomposition of the ligands, and each gas is the one written molecule, though some would condense or form larger ones."], "values": [{"quantity": "energy to take up the last ligand", "definition": "[the starting surface] + CO → [the surface with 1 CO on its Al atom]", "eV": {"r²SCAN+rVV10": 0.0, "HSE06-D3(BJ)": -0.03, "rev-vdW-DF2": -0.09, "RPBE": -0.09, "ωB97M-V": 0.05}, "agreement": "The 4 methods with dispersion disagree on the sign, and span 0.14 eV."}, {"quantity": "energy for the atom to leave with its ligands", "definition": "[the surface with 1 CO on its Al atom] → [the surface without its Al atom and 3 F] + AlF₃(CO)", "eV": {"r²SCAN+rVV10": 2.76, "HSE06-D3(BJ)": 2.53, "rev-vdW-DF2": 2.3, "RPBE": 1.4, "ωB97M-V": 2.65}, "agreement": "The 4 methods with dispersion agree on the sign, and span 0.46 eV, or 17% of r²SCAN+rVV10's value. RPBE, without dispersion, has the same sign as r²SCAN+rVV10."}, {"quantity": "energy for the atom to leave as its plain halide", "definition": "[the starting surface] → [the surface without its Al atom and 3 F] + AlF₃", "eV": {"r²SCAN+rVV10": 3.51, "HSE06-D3(BJ)": 3.19, "rev-vdW-DF2": 2.85, "RPBE": 1.82, "ωB97M-V": 3.32}, "agreement": "The 4 methods with dispersion agree on the sign, and span 0.66 eV, or 19% of r²SCAN+rVV10's value. RPBE, without dispersion, has the same sign as r²SCAN+rVV10."}, {"quantity": "energy of the whole removal from this site", "definition": "[the starting surface] + CO → [the surface without its Al atom and 3 F] + AlF₃(CO)", "eV": {"r²SCAN+rVV10": 2.77, "HSE06-D3(BJ)": 2.5, "rev-vdW-DF2": 2.21, "RPBE": 1.31, "ωB97M-V": 2.7}, "agreement": "The 4 methods with dispersion agree on the sign, and span 0.56 eV, or 20% of r²SCAN+rVV10's value. RPBE, without dispersion, has the same sign as r²SCAN+rVV10."}, {"quantity": "energy of the whole removal from the bulk crystal", "definition": "[one Al atom's share of the bulk crystal] + CO → AlF₃(CO)", "eV": {"r²SCAN+rVV10": 2.69, "HSE06-D3(BJ)": 2.45, "rev-vdW-DF2": 2.19, "RPBE": 1.3, "ωB97M-V": 2.63}, "agreement": "The 4 methods with dispersion agree on the sign, and span 0.50 eV, or 19% of r²SCAN+rVV10's value. RPBE, without dispersion, has the same sign as r²SCAN+rVV10."}], "notes": ["In the search for the surface with 1 CO on its Al atom, the learned potential met a form 0.82 eV below the given one, in which a ligand was no longer bonded to the reacting atom, and which DFT didn't calculate. That form was passed over, so the state may be metastable.", "With 1 CO, the Al atom has moved 2.4 Å from its site."], "states": {"about": "All of these are r²SCAN+rVV10's, unless a key names another method. An atom's number is its place in the cell, and a bonded neighbour is any atom within about 1.3 times the sum of the covalent radii. A slab's gap and edges are those of the whole thin slab at its k-points, surface states and underside included, so they aren't the material's own. Where a molecule has no bound empty level, its LUMO is a state of its box. The dipole is the whole cell's, and is positive where its positive end is on top. Numbers differ from state to state. Positions are those of the reacting atom, its ligands and their bonded neighbours, or of the atoms around a vacancy, with the vacuum along +z.", "each": [{"state": "the starting surface", "formula": "Al₄₉F₁₄₇", "bonded_neighbours_Å": {"Al193": "F195 1.63, F181 1.83, F196 1.84, F194 1.84, F183 1.85"}, "bonds_that_tie_it_to_the_surface_Å": {"Al193": [1.83, 1.84, 1.84, 1.85]}, "bader_charges_e": {"Al193": 2.64}, "gap_eV": {"r²SCAN+rVV10": 6.67, "HSE06-D3(BJ)": 8.11}, "band_edges_from_the_vacuum_eV": {"r²SCAN+rVV10": {"highest_filled": -9.94, "lowest_empty": -3.27}, "HSE06-D3(BJ)": {"highest_filled": -11.13, "lowest_empty": -3.02}}, "dipole_e_Å": 0.18, "positions_Å": "F181 3.50 0.83 16.38; F183 1.04 3.36 16.57; Al193 2.30 2.06 16.99; F194 1.07 0.82 16.41; F195 2.34 2.02 18.61; F196 3.59 3.25 16.41"}, {"state": "the surface with 1 CO on its Al atom", "formula": "Al₄₉COF₁₄₇", "other_starts_relaxed_by_dft_lie_higher_by_eV": [0.08, 0.08, 0.15, 0.44], "bonded_neighbours_Å": {"Al193": "F195 1.64, F196 1.66, F194 1.78, F181 1.86, C197 2.24"}, "bonds_that_tie_it_to_the_surface_Å": {"Al193": [1.78, 1.86]}, "ligands'_bonds_to_metal_atoms_Å": ["CO: C197–Al193 2.24"], "rise_from_its_starting_place_Å": 0.61, "bader_charges_e": {"Al193": 2.62, "C197": 1.16, "sum over the ligands": 0.02}, "gap_eV": {"r²SCAN+rVV10": 6.71, "HSE06-D3(BJ)": 8.13}, "band_edges_from_the_vacuum_eV": {"r²SCAN+rVV10": {"highest_filled": -9.88, "lowest_empty": -3.17}, "HSE06-D3(BJ)": {"highest_filled": -11.01, "lowest_empty": -2.88}}, "dipole_e_Å": 0.31, "positions_Å": "F181 3.45 0.59 16.50; Al193 2.23 -0.29 17.60; F194 0.96 0.08 16.41; F195 2.34 0.77 18.86; F196 2.94 -1.78 17.46; C197 0.59 -1.32 18.73; O198 -0.14 -1.84 19.39"}, {"state": "CO", "formula": "CO", "bader_charges_e": {"C1": 1.21}}, {"state": "the surface without its Al atom and 3 F", "formula": "Al₄₈F₁₄₄", "bonded_neighbours_Å": {"F180": "Al35 1.66", "F192": "Al45 1.66", "Al45": "F192 1.66, F173 1.84, F169 1.84, F182 1.85, F174 1.86, F168 1.90", "Al34": "F150 1.73, F173 1.76, F149 1.76, F148 1.76, F152 1.76", "Al47": "F146 1.73, F65 1.75, F169 1.76, F145 1.76, F175 1.76", "F182": "Al16 1.76, Al45 1.85", "Al16": "F101 1.73, F102 1.75, F100 1.76, F182 1.76, F103 1.76"}, "gap_eV": {"r²SCAN+rVV10": 6.76, "HSE06-D3(BJ)": 8.2}, "dipole_e_Å": 0.0, "positions_Å": "Al16 -2.95 3.88 14.53; Al34 3.98 3.88 14.53; Al45 0.55 3.86 14.92; Al47 0.38 0.41 14.53; F180 3.59 0.81 16.50; F182 -1.21 4.09 14.41; F192 0.24 4.27 16.49"}, {"state": "AlF₃(CO)", "formula": "AlCOF₃", "bonded_neighbours_Å": {"Al1": "F4 1.64, F3 1.64, F2 1.64, C5 2.17"}, "bader_charges_e": {"Al1": 2.6, "F2": -0.87, "F3": -0.87, "F4": -0.87, "C5": 1.14}, "homo_lumo_gap_eV": {"r²SCAN+rVV10": 5.67, "HSE06-D3(BJ)": 7.4}, "positions_Å": "Al1 7.98 8.49 7.44; F2 6.68 8.53 6.43; F3 8.18 9.72 8.51; F4 9.29 7.62 6.99; C5 7.17 7.04 8.84; O6 6.75 6.30 9.56"}, {"state": "AlF₃", "formula": "AlF₃", "bonded_neighbours_Å": {"Al1": "F4 1.63, F3 1.63, F2 1.63"}, "bader_charges_e": {"Al1": 2.6, "F4": -0.87}}]}, "run_times": ["r²SCAN+rVV10 relaxation in our DFT code, with the learned potential PET-MAD choosing the steps, 8 runs (192 to 198 atoms): 74 to 225 s each on 16 vCPUs (AMD EPYC, AMD EPYC 9755).", "r²SCAN+rVV10 single point in our DFT code, with a search for lower electronic states, 8 runs (192 to 198 atoms): 101 to 240 s each on 16 vCPUs (AMD EPYC, AMD EPYC 9755, Intel Xeon).", "search for low forms with the learned potential PET-MAD and D3(BJ), 5 runs (192 to 198 atoms): 1,988 to 7,269 s each on 16 vCPUs (AMD EPYC).", "search for low forms with the learned potential PET-MAD and D3(BJ) (196 atoms): 4,768 s on 32 vCPUs (AMD EPYC).", "rev-vdW-DF2 single point in our DFT code, with a search for lower electronic states, 4 runs (192 to 198 atoms): 75 to 254 s each on 16 vCPUs (AMD EPYC, AMD EPYC 9755).", "RPBE single point in our DFT code, with a search for lower electronic states, 4 runs (192 to 198 atoms): 63 to 162 s each on 16 vCPUs (AMD EPYC, AMD EPYC 9755, Intel Xeon).", "HSE06-D3(BJ) single point in our DFT code, with a search for lower electronic states (196 atoms): 17 s on one H200.", "ωB97M-V single point in our DFT code, with a search for lower electronic states (196 atoms): 52 s on one H200.", "HSE06-D3(BJ) single point in our DFT code, with a search for lower electronic states (198 atoms): 21 s on one H100.", "ωB97M-V single point in our DFT code, with a search for lower electronic states (198 atoms): 60 s on one H100.", "search for a molecule's low forms with the learned potential OrbMol-v2, 3 runs (3 to 6 atoms): 7 to 21 s each on 8 vCPUs (AMD EPYC, Intel Xeon).", "r²SCAN+rVV10 relaxation of a molecule in our DFT code, with the learned potential OrbMol-v2 choosing the steps, 3 runs (2 to 6 atoms): 11 to 28 s each on 16 vCPUs (AMD EPYC).", "r²SCAN+rVV10 single point of a molecule in our DFT code, with a search for lower electronic states, 3 runs (2 to 6 atoms): 29 to 44 s each on 8 vCPUs (AMD EPYC).", "rev-vdW-DF2 single point of a molecule in our DFT code, with a search for lower electronic states, 3 runs (2 to 6 atoms): 18 to 33 s each on 8 vCPUs (AMD EPYC).", "RPBE single point of a molecule in our DFT code, with a search for lower electronic states, 3 runs (2 to 6 atoms): 10 to 19 s each on 8 vCPUs (AMD EPYC).", "HSE06-D3(BJ) single point of a molecule in our DFT code, with a search for lower electronic states, 3 runs (2 to 6 atoms): 18 to 38 s each on 8 vCPUs (AMD EPYC).", "ωB97M-V single point of a molecule in our DFT code, with a search for lower electronic states, 3 runs (2 to 6 atoms): 63 to 105 s each on 8 vCPUs (AMD EPYC).", "HSE06-D3(BJ) single point in our DFT code, with a search for lower electronic states, 2 runs (192 atoms): 418 to 428 s each on 16 vCPUs (AMD EPYC).", "ωB97M-V single point in our DFT code, with a search for lower electronic states, 2 runs (192 atoms): 1,727 to 2,219 s each on 16 vCPUs (AMD EPYC).", "r²SCAN+rVV10 single point of the bulk crystal in our DFT code, with a search for lower electronic states (8 atoms): 4 s on 16 vCPUs (AMD EPYC).", "rev-vdW-DF2 single point of the bulk crystal in our DFT code, with a search for lower electronic states (8 atoms): 4 s on 16 vCPUs (AMD EPYC).", "RPBE single point of the bulk crystal in our DFT code, with a search for lower electronic states (8 atoms): 3 s on 16 vCPUs (AMD EPYC).", "HSE06-D3(BJ) single point of the bulk crystal in our DFT code, with a search for lower electronic states (8 atoms): 42 s on 16 vCPUs (AMD EPYC).", "ωB97M-V single point of the bulk crystal in our DFT code, with a search for lower electronic states (8 atoms): 23 s on one H200."]}